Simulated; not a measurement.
{"material": "amorphous SiO₂/largely crystalline HfO₂ with an oxide layer of 50% B and 50% V", "family": "dipole layers between amorphous silica and largely crystalline hafnia", "design": {"dopant": "B", "codopant": "V", "share": 50}, "added_cations_1e14_per_cm2": {"B": 3.63, "V": 3.63}, "method": "Learned potentials made this structure. NEP89 quenched the two films, and PET-MAD relaxed them, and then, with every mass set to 25 u, melted the middle of the stack at 5000 K, held it at 3200 K for 4.5 ps, cooled it to 1400 K in 9 ps and then to 100 K, and relaxed it. r²SCAN at 500 eV (PAW, Γ point, dipole correction) then relaxed it for up to 12 steps, towards 0.12 eV/Å. Atoms tagged 0 stayed where the potentials put them, and those tagged 2 moved as one body. The undoped stacks' and crystalline oxides' values were calculated beforehand in the DFT code, with the same PAW files. A threshold shift is the vacuum step of a blank, which is the same stack with a layer of HfO₂, less this stack's.", "check_against_measurements": "This method missed its check: for six elements, differences between mean shifts were 0.32 V off, where 0.25 was allowed and predicting no change gives 0.44. That supports a large change's direction, and not its size. The other quantities are unchecked. No measured shift was compared for B. No measured shift was compared for V.", "limits": "There is no silicon channel, gate metal or fixed charge, and the layer was put at the interface by hand. The potentials have no explicit long-range electrostatics. PET-MAD's energies favour large dipoles more than r²SCAN's do, so it probably exaggerates differences between layers. The slab's free faces can set its gap. The melt's height is fixed by an assumed volume for each oxide, which the added thickness mostly repeats.", "note": "This is one small glass. Its step scatters from glass to glass by 0.6 to 1.2 V, depending on the layer, so only the mean of many is a prediction. A state's shares are as the DFT code divides it among the atoms, and another division would give other shares.", "zero_of_the_shifts": "The blank only adds HfO₂ to HfO₂, which should shift nothing, yet its vacuum step lies 0.26 ± 0.05 V from that of the stack with no layer, for an unknown cause. So the zero of these shifts is unsure by about that much, and those from the blank were mostly more negative than the measured ones. This layer's mean shift is negative from the blank and positive from the stack with no layer, so the calculation doesn't show which way it moves a threshold.", "threshold_shift_of_all_cells_V": {"mean": -0.164, "standard_error": 0.074, "cells": 119, "mean_from_the_stack_with_no_layer": 0.111}, "r2SCAN": {"vacuum_step_hafnia_less_silica_eV": -0.656, "slab_gap_eV": 2.391, "highest_filled_state_shares": {"Si": 0.0, "O": 0.96, "Hf": 0.04, "V": 0.0, "B": 0.0}, "lowest_empty_state_shares": {"Si": 0.0, "O": 0.28, "Hf": 0.02, "V": 0.69, "B": 0.0}, "threshold_shift_V": 0.035, "largest_force_left_eV_per_angstrom": 0.076, "dopants": {"B": {"effective_coordination_number": 2.98, "oxygen_bond_angstrom": 1.376, "share_of_its_oxygens_on_Si": 0.17, "share_of_its_oxygens_on_Hf": 0.83}, "V": {"effective_coordination_number": 3.81, "oxygen_bond_angstrom": 1.706, "share_of_its_oxygens_on_Si": 0.13, "share_of_its_oxygens_on_Hf": 0.67}}, "Si_O_Si_bridges": 40, "oxygens_on_one_Si": 17, "O_O_bonds": 0}, "structure_from_the_learned_potentials": {"cell_angstrom": [10.5, 10.5, 30.0], "elements": "Si O O Si Si O O O O Si O O O Si O Si O Si O O O O Si O Si Si Si Si O O Si O O O Si Si Si Si O O O O Si O O O Si O O O O O O O O Si O O O O O O O O O Si O Si O Si O Si O O O Hf O O Hf O Hf Hf Hf O O Hf Hf O Hf O O O Hf O Hf O O O O O Hf Hf O O Hf O Hf O O O O O O Hf Hf O O Hf O O O O O Hf O Hf O O O Hf O Hf O O O Hf Hf O O Hf O O O O V O O O O V B O O O O O O O O V O B B B O O O V", "tags": "011110101110101011011100011100110011010010000101001111111101111000100001212211212121211222211211112122212211112111122122121122222212211212112121111111111111111111111111", "positions_angstrom": [[6.169, 8.598, 8.764], [0.828, 0.14, 11.724], [9.694, 3.197, 9.908], [9.94, 10.067, 11.096], [9.655, 4.721, 19.406], [3.147, 6.063, 7.005], [5.902, 3.327, 14.153], [7.966, 6.501, 6.261], [5.418, 8.279, 10.153], [8.2, 8.118, 12.42], [5.494, 0.159, 17.004], [3.481, 0.656, 8.424], [2.856, 6.524, 16.28], [1.668, 5.991, 7.695], [8.911, 3.596, 12.465], [1.436, 3.488, 6.396], [3.987, 10.466, 15.226], [1.48, 1.505, 12.407], [7.749, 8.847, 8.955], [2.157, 1.838, 16.867], [5.061, 1.225, 10.433], [1.536, 7.488, 11.729], [9.06, 3.06, 6.741], [9.16, 4.525, 7.386], [2.323, 1.757, 8.612], [10.087, 3.778, 11.38], [4.231, 5.061, 11.896], [1.555, 6.158, 10.722], [2.502, 4.258, 5.382], [5.231, 5.897, 5.605], [8.889, 7.916, 9.627], [3.914, 5.197, 13.478], [0.892, 1.212, 9.134], [1.892, 6.64, 9.175], [5.359, 7.799, 11.681], [8.932, 0.374, 16.034], [6.396, 6.218, 6.749], [2.411, 8.397, 12.696], [6.425, 4.864, 7.686], [9.197, 1.808, 7.775], [0.158, 3.408, 19.004], [5.918, 7.503, 7.604], [6.14, 3.351, 7.109], [2.119, 2.193, 7.06], [5.834, 2.175, 8.178], [2.986, 2.776, 9.702], [3.899, 4.96, 6.032], [3.957, 8.371, 12.343], [10.445, 3.09, 5.801], [4.702, 3.563, 6.36], [2.854, 5.324, 11.133], [3.061, 1.524, 12.032], [0.227, 5.289, 11.05], [0.85, 2.862, 11.844], [5.326, 6.19, 11.586], [3.958, 2.297, 10.945], [4.739, 3.594, 11.491], [9.14, 0.698, 10.264], [7.493, 2.953, 6.226], [3.571, 3.572, 15.578], [8.342, 7.284, 11.021], [10.176, 8.834, 10.037], [1.38, 1.458, 13.988], [9.209, 6.753, 8.592], [0.376, 6.528, 6.774], [5.028, 0.92, 8.843], [8.936, 9.556, 12.254], [9.854, 1.72, 9.257], [5.696, 10.062, 8.343], [9.309, 6.097, 7.144], [1.32, 4.409, 7.755], [6.969, 3.894, 17.766], [7.374, 10.107, 22.8], [8.14, 3.855, 18.925], [2.12, 2.372, 24.565], [5.625, 3.743, 23.09], [0.08, 0.133, 16.083], [1.022, 4.519, 16.545], [3.876, 6.327, 24.193], [2.015, 8.415, 20.924], [2.124, 3.742, 23.092], [2.049, 0.289, 15.402], [9.124, 8.993, 23.093], [5.803, 3.558, 20.946], [5.627, 5.181, 24.616], [7.528, 2.507, 20.465], [0.268, 7.645, 20.256], [7.373, 7.581, 22.608], [0.376, 6.328, 24.193], [0.371, 7.58, 22.608], [9.124, 7.623, 24.566], [1.648, 0.657, 20.185], [8.436, 10.048, 19.215], [5.626, 10.432, 24.615], [6.125, 7.227, 17.106], [3.064, 5.744, 20.274], [8.862, 6.133, 20.118], [9.218, 3.658, 20.996], [2.121, 7.622, 24.568], [0.666, 5.587, 20.194], [2.123, 8.992, 23.094], [7.376, 6.328, 24.192], [3.869, 7.58, 22.609], [3.63, 1.802, 19.536], [0.374, 1.079, 24.19], [0.374, 10.106, 22.802], [0.432, 2.2, 20.493], [6.764, 0.638, 19.938], [3.728, 9.997, 19.54], [9.404, 4.67, 14.931], [0.37, 2.33, 22.606], [7.383, 3.62, 16.296], [1.524, 7.292, 18.489], [10.366, 8.564, 16.673], [5.194, 0.854, 18.76], [9.124, 10.431, 24.616], [3.868, 2.33, 22.607], [7.252, 7.299, 20.532], [0.376, 4.857, 22.803], [2.125, 10.43, 24.617], [1.968, 3.743, 20.932], [5.622, 2.373, 24.561], [5.508, 6.278, 20.435], [3.949, 7.871, 20.422], [2.127, 5.18, 24.618], [3.875, 1.079, 24.191], [9.121, 2.373, 24.562], [3.874, 4.856, 22.802], [5.622, 7.623, 24.564], [9.124, 3.744, 23.09], [10.03, 8.85, 18.611], [7.375, 1.08, 24.189], [3.874, 10.106, 22.803], [9.195, 1.117, 20.296], [7.819, 6.726, 16.234], [5.624, 8.994, 23.092], [4.724, 4.586, 19.615], [7.37, 2.332, 22.606], [6.095, 5.256, 18.156], [8.002, 3.311, 14.312], [9.125, 5.182, 24.616], [8.993, 8.725, 20.887], [7.375, 4.859, 22.8], [5.663, 8.73, 21.01], [8.506, 6.116, 14.757], [9.826, 5.535, 17.925], [1.835, 9.158, 13.901], [8.994, 7.396, 13.621], [6.585, 8.313, 12.599], [2.762, 7.649, 17.388], [1.901, 5.018, 20.431], [5.333, 5.707, 15.786], [0.067, 6.69, 16.024], [5.956, 2.801, 18.511], [7.158, 8.286, 18.712], [1.94, 9.067, 16.636], [7.255, 5.444, 13.944], [8.484, 1.448, 14.923], [3.274, 4.096, 18.183], [4.829, 4.478, 14.787], [5.301, 8.581, 15.944], [4.937, 9.901, 16.0], [2.936, 0.638, 19.812], [0.12, 5.557, 16.832], [8.458, 0.676, 17.578], [4.312, 7.575, 18.35], [8.639, 9.262, 15.898], [2.395, 3.517, 16.876]]}, "structure_after_r2SCAN": {"cell_angstrom": [10.5, 10.5, 30.0], "elements": "Si O O Si Si O O O O Si O O O Si O Si O Si O O O O Si O Si Si Si Si O O Si O O O Si Si Si Si O O O O Si O O O Si O O O O O O O O Si O O O O O O O O O Si O Si O Si O Si O O O Hf O O Hf O Hf Hf Hf O O Hf Hf O Hf O O O Hf O Hf O O O O O Hf Hf O O Hf O Hf O O O O O O Hf Hf O O Hf O O O O O Hf O Hf O O O Hf O Hf O O O Hf Hf O O Hf O O O O V O O O O V B O O O O O O O O V O B B B O O O V", "tags": "011110101110101011011100011100110011010010000101001111111101111000100001212211212121211222211211112122212211112111122122121122222212211212112121111111111111111111111111", "positions_angstrom": [[6.169, 8.598, 8.764], [0.723, 0.159, 11.788], [9.749, 3.18, 9.944], [9.883, 10.066, 11.112], [9.801, 4.511, 19.474], [3.147, 6.063, 7.005], [6.04, 3.22, 14.196], [7.966, 6.501, 6.261], [5.467, 8.263, 10.176], [8.241, 8.03, 12.432], [5.665, -0.063, 17.078], [3.481, 0.656, 8.424], [2.996, 6.344, 16.314], [1.668, 5.991, 7.695], [8.99, 3.518, 12.51], [1.436, 3.488, 6.396], [4.14, 10.324, 15.296], [1.493, 1.451, 12.452], [7.749, 8.847, 8.955], [2.343, 1.712, 16.886], [5.081, 1.208, 10.427], [1.565, 7.465, 11.723], [9.06, 3.06, 6.741], [9.16, 4.525, 7.386], [2.323, 1.757, 8.612], [10.157, 3.737, 11.424], [4.29, 5.015, 11.9], [1.594, 6.129, 10.727], [2.502, 4.258, 5.382], [5.231, 5.897, 5.605], [8.89, 7.914, 9.628], [4.096, 5.223, 13.495], [0.892, 1.212, 9.134], [1.892, 6.64, 9.175], [5.438, 7.67, 11.665], [9.124, 0.233, 16.115], [6.396, 6.218, 6.749], [2.498, 8.282, 12.712], [6.425, 4.864, 7.686], [9.197, 1.808, 7.775], [0.294, 3.193, 19.069], [5.918, 7.503, 7.604], [6.14, 3.351, 7.109], [2.119, 2.193, 7.06], [5.834, 2.175, 8.178], [2.998, 2.767, 9.705], [3.899, 4.96, 6.032], [4.032, 8.183, 12.359], [10.445, 3.09, 5.801], [4.702, 3.563, 6.36], [2.91, 5.329, 11.155], [3.042, 1.363, 11.961], [0.281, 5.252, 11.081], [0.935, 2.856, 11.914], [5.427, 6.067, 11.471], [3.939, 2.231, 10.952], [4.695, 3.502, 11.575], [9.111, 0.694, 10.247], [7.493, 2.953, 6.226], [3.652, 3.49, 15.52], [8.372, 7.238, 11.009], [10.162, 8.845, 10.049], [1.517, 1.377, 14.037], [9.209, 6.753, 8.592], [0.376, 6.528, 6.774], [5.028, 0.92, 8.843], [8.874, 9.514, 12.248], [9.854, 1.72, 9.257], [5.696, 10.062, 8.343], [9.309, 6.097, 7.144], [1.32, 4.409, 7.755], [7.127, 3.713, 17.833], [7.531, 9.878, 22.871], [8.288, 3.638, 19.0], [2.277, 2.142, 24.637], [5.781, 3.514, 23.162], [0.276, 0.008, 16.177], [1.153, 4.373, 16.614], [4.033, 6.097, 24.264], [2.167, 8.183, 20.986], [2.28, 3.512, 23.164], [2.198, 0.175, 15.428], [9.28, 8.764, 23.164], [5.957, 3.342, 21.002], [5.783, 4.952, 24.688], [7.693, 2.293, 20.554], [0.423, 7.444, 20.301], [7.529, 7.352, 22.68], [0.533, 6.099, 24.264], [0.528, 7.351, 22.68], [9.28, 7.393, 24.637], [1.777, 0.423, 20.218], [8.584, 9.859, 19.291], [5.782, 10.202, 24.687], [6.276, 7.052, 17.217], [3.219, 5.521, 20.326], [9.008, 5.916, 20.197], [9.381, 3.447, 21.066], [2.278, 7.392, 24.639], [0.826, 5.386, 20.233], [2.28, 8.763, 23.166], [7.532, 6.099, 24.263], [4.025, 7.351, 22.681], [3.742, 1.59, 19.56], [0.531, 0.849, 24.262], [0.53, 9.876, 22.874], [0.597, 1.992, 20.555], [6.904, 0.455, 19.99], [3.881, 9.783, 19.582], [9.531, 4.56, 14.947], [0.527, 2.1, 22.678], [7.562, 3.478, 16.362], [1.672, 7.142, 18.5], [10.58, 8.421, 16.757], [5.337, 0.678, 18.812], [9.28, 10.202, 24.688], [4.024, 2.1, 22.678], [7.411, 7.083, 20.617], [0.532, 4.628, 22.874], [2.281, 10.201, 24.688], [2.113, 3.534, 20.994], [5.778, 2.144, 24.633], [5.671, 6.057, 20.522], [4.104, 7.659, 20.494], [2.283, 4.951, 24.689], [4.031, 0.85, 24.262], [9.278, 2.144, 24.633], [4.031, 4.627, 22.874], [5.778, 7.393, 24.636], [9.281, 3.514, 23.162], [10.19, 8.685, 18.685], [7.531, 0.85, 24.26], [4.03, 9.876, 22.874], [9.35, 0.91, 20.375], [7.934, 6.593, 16.255], [5.78, 8.764, 23.163], [4.894, 4.389, 19.68], [7.526, 2.103, 22.677], [6.282, 5.089, 18.231], [8.138, 3.175, 14.388], [9.282, 4.952, 24.688], [9.142, 8.51, 20.951], [7.532, 4.629, 22.872], [5.82, 8.513, 21.073], [8.628, 6.012, 14.775], [9.951, 5.346, 17.998], [1.948, 9.082, 13.903], [9.074, 7.304, 13.605], [6.626, 8.15, 12.648], [2.946, 7.477, 17.414], [2.053, 4.807, 20.482], [5.486, 5.527, 15.864], [0.18, 6.538, 16.104], [6.08, 2.628, 18.532], [7.309, 8.078, 18.787], [2.137, 8.915, 16.659], [7.361, 5.336, 13.992], [8.677, 1.322, 15.013], [3.472, 3.933, 18.182], [4.96, 4.39, 14.789], [5.293, 8.353, 16.08], [5.042, 9.706, 16.09], [3.067, 0.415, 19.838], [0.244, 5.398, 16.904], [8.634, 0.5, 17.661], [4.452, 7.303, 18.439], [8.859, 9.116, 15.954], [2.558, 3.391, 16.888]]}, "run_times": ["melt and quench of 2 cells with the learned potential PET-MAD, 64 runs (168 atoms): 3,073 to 8,856 s each on 4 vCPUs (AMD EPYC, Intel Xeon).", "r²SCAN relaxation, 128 runs (168 atoms): 133 to 904 s each on 16 vCPUs (AMD EPYC, Intel Xeon).", "HSE06 single point, 4 runs (168 atoms): 426 to 1,150 s each on 16 vCPUs (AMD EPYC, Intel Xeon)."]}